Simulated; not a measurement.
{"formula": "K2CuVSe4", "space_group": "Fddd", "property": "Seebeck coefficient against doping and temperature", "of": {"carriers": "holes"}, "method": {"name": "Boltzmann equation at a constant relaxation time, on HSE06's bands with spin–orbit coupling, as our own script fitted them to its levels and r²SCAN's", "program": "The DFT code and BoltzTraP2 26.3.1", "known_error": "In our only tests with gaps over 1 eV in r²SCAN, on three oxides and TiCoSb, whose gaps reach 2.2 eV, it fell short of all 14 measured coefficients, typically by a third."}, "notes": ["BoltzTraP2 interpolated the bands from 102 k-points that symmetry leaves distinct, and misses further points near the edges by about 3 meV.", "Each mass is that of one parabolic band with as many holes and the same conductivity or Seebeck coefficient.", "While one sign of carrier conducts, the coefficient depends on how the relaxation time changes with energy, and not on its length. The second set of values has scattering in proportion to the density of states, which in doped crystals missed measurements by more, nearly always falling short, and sometimes had the wrong sign.", "Doping only moves the Fermi level in the static crystal's bands, which is crude at 10²¹ per cm³. Phonon drag and polarons are left out, and whether the crystal can be so doped or so heated isn't calculated.", "The remaining notes are on the crystal's structure and ground state.", "r²SCAN+rVV10 puts Cu's and Ag's filled d levels too high, so such a compound's gap is typically 0.6 to 1.1 eV too narrow, and can close."], "caution": "Some of these results are doubtful; see the notes after them.", "values": {"net_doping_per_cm3": [1e+18, 1e+19, 1e+20, 1e+21], "seebeck_coefficient_microvolt_per_K": {"300 K": [626, 428, 230, 71], "600 K": [703, 505, 308, 132], "900 K": [754, 556, 358, 172]}, "seebeck_coefficient_with_scattering_by_density_of_states_microvolt_per_K": {"300 K": [609, 410, 212, 29], "600 K": [664, 466, 267, 83], "900 K": [706, 507, 310, 121]}, "seebeck_coefficient_by_axis_microvolt_per_K": {"a": {"300 K": [631, 432, 235, 83], "600 K": [713, 515, 318, 139], "900 K": [761, 562, 365, 175]}, "b": {"300 K": [615, 417, 217, 21], "600 K": [670, 472, 274, 98], "900 K": [728, 529, 333, 158]}, "c": {"300 K": [629, 431, 233, 68], "600 K": [700, 502, 304, 121], "900 K": [750, 551, 354, 168]}}, "conductivity_over_relaxation_time_1e18_per_ohm_m_s": {"300 K": [0.019, 0.19, 1.9, 16], "600 K": [0.017, 0.17, 1.7, 15], "900 K": [0.015, 0.15, 1.5, 13]}, "conductivity_over_relaxation_time_by_axis_1e18_per_ohm_m_s": {"a": {"300 K": [0.041, 0.4, 4.0, 37], "600 K": [0.038, 0.38, 3.8, 36], "900 K": [0.035, 0.35, 3.4, 32]}, "b": {"300 K": [0.016, 0.16, 1.6, 8.7], "600 K": [0.012, 0.11, 1.1, 7.6], "900 K": [0.0087, 0.087, 0.85, 6.7]}, "c": {"300 K": [0.0012, 0.012, 0.12, 1.1], "600 K": [0.0011, 0.011, 0.11, 0.94], "900 K": [0.00094, 0.0094, 0.092, 0.82]}}, "undoped_seebeck_coefficient_microvolt_per_K": {"900 K": 396}, "undoped_seebeck_coefficient_with_scattering_by_density_of_states_microvolt_per_K": {"900 K": 591}, "undoped_seebeck_coefficient_by_axis_microvolt_per_K": {"a": {"900 K": 523}, "b": {"900 K": 172}, "c": {"900 K": -503}}, "undoped_conductivity_over_relaxation_time_1e18_per_ohm_m_s": {"900 K": 0.00011}, "undoped_conductivity_over_relaxation_time_by_axis_1e18_per_ohm_m_s": {"a": {"900 K": 0.00023}, "b": {"900 K": 7.3e-05}, "c": {"900 K": 1.5e-05}}, "undoped_carriers_of_each_sign_per_cm3": {"900 K": 4900000000000000.0}, "fermi_level_below_the_valence_band_top_eV": {"300 K": [-0.13, -0.07, -0.01, 0.11], "600 K": [-0.31, -0.19, -0.07, 0.09], "900 K": [-0.52, -0.34, -0.16, 0.06]}, "conductivity_mass_in_electron_masses": {"300 K": [1.5, 1.5, 1.5, 1.8], "600 K": [1.7, 1.7, 1.7, 1.9], "900 K": [1.9, 1.9, 1.9, 2.1]}, "seebeck_mass_in_electron_masses": {"300 K": [2.8, 2.8, 2.7, 2.4], "600 K": [2.5, 2.5, 2.5, 2.5], "900 K": [2.5, 2.5, 2.5, 2.5]}, "highest_power_factor_over_relaxation_time_1e10_W_per_m_K2_s": {"300 K": 11, "600 K": 26, "900 K": 39}, "doping_at_that_power_factor_per_cm3": {"300 K": 2e+20, "600 K": 8e+20, "900 K": 1e+21}, "seebeck_coefficient_at_that_power_factor_microvolt_per_K": {"300 K": 169, "600 K": 149, "900 K": 172}, "gap_of_these_bands_eV": 1.89}, "structure": {"origin_choice": 2, "cell": {"a": 5.588, "b": 13.163, "c": 23.234}, "sites": [["K", "16g", 0.125, 0.125, 0.4444], ["Cu", "8a", 0.125, 0.125, 0.125], ["V", "8b", 0.125, 0.125, 0.625], ["Se", "32h", 0.109, 0.2736, 0.9322]], "relaxed_in": "r²SCAN+rVV10", "starting_structure": "a measured one from the Crystallography Open Database"}, "ground_state": {"method": "r²SCAN+rVV10", "program": "dft", "energy_above_hull_meV_per_atom": 0, "magnetic_order": "none"}, "notes_on_the_results": {"notes": ["The bands are r²SCAN's, corrected by a fit to HSE06's own levels at 48 k-points. Near the edges the fit misses a point that is left out of it by about 19 meV, on average.", "The bands have a gap of 1.89 eV, against a gap of 1.16 eV in r²SCAN with spin–orbit coupling.", "Within 0.3 eV of their top, the valence bands have maxima at a point near k = (0.49, 0.01, 0.01) (2 valleys), at a point near k = (0.53, 0, 1) (2 valleys, 0.11 eV lower), at a point near k = (0.47, 0.64, 0) (4 valleys, 0.20 eV lower), at Γ (one valley, 0.23 eV lower) and further off at other points. Here k is in the reciprocal axes of the conventional cell. Near the conduction band's bottom the fit misses one of HSE06's own levels by 37 meV. Valleys with a barrier of under 15 meV between them count as one.", "The undoped values hang on the gap, and the coefficient above all on the assumption that electrons and holes have the same relaxation time. At 900 K they hold only for a perfect crystal, since a real one's defects can outnumber so few carriers. At 900 K the coefficient can be tens of μV/K off, since the sums count no state over 18 kT from the Fermi level. At 300 and 600 K the gap is too wide for the sums to give them.", "The values without an axis are for grains of all orientations side by side. It can conduct under 5% as well along c as it does at best, so the coefficient there is of little use.", "The highest power factor is sought among the dopings of 10¹⁷ to 10²¹ per cm³ that give the coefficient the carriers' own sign, and leave the Fermi level within 0.5 eV of the gap. At 900 K it is still rising at one of those limits."]}, "run_times": {"this_property": ["r²SCAN single point, 2 runs (16 atoms): 14 s (20 k-points) and 43 s (120 k-points) on 4 vCPUs (AMD EPYC).", "r²SCAN single point with band energies (16 atoms, 20 k-points, bands at 43 k-points): 16 s on 16 vCPUs (AMD EPYC).", "r²SCAN single point with band energies, 2 runs (16 atoms, 20 k-points): 24 s (bands at 15 k-points) and 29 s (bands at 28 k-points) on 4 vCPUs (AMD EPYC).", "r²SCAN+SOC single point with band energies, 6 runs (16 atoms, 20 k-points): from 12 s (bands at 4 k-points) to 50 s (bands at 52 k-points) on 16 vCPUs, summing to 2.6 min.", "Gaussian-process model of a hybrid's correction to the bands, 4 runs: 1 to 2 s each on 4 vCPUs (Intel Xeon), summing to 5 s.", "HSE06+SOC single point with band energies, 7 runs (16 atoms, 12 k-points, bands at 6 k-points, light settings): 88 s to 3.9 min each on 32 vCPUs, summing to 18 min.", "BoltzTraP2, band interpolation and Boltzmann transport (16 atoms, 16 bands, 102 irreducible k-points): 4 s on 4 vCPUs (Intel Xeon).", "BoltzTraP2, band interpolation and search for valleys (16 atoms, 16 bands, 102 irreducible k-points): 2 s on 4 vCPUs (Intel Xeon).", "Together these used 10 vCPU-hours."]}}